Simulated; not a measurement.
{"material": "amorphous SiO₂/largely crystalline HfO₂ with an oxide layer of 50% Ba and 50% Y, at 3.6×10¹⁴ cations/cm²", "family": "thinner and thicker dipole layers between amorphous silica and largely crystalline hafnia", "design": {"dopant": "Y", "codopant": "Ba", "share": 50, "cations": 4}, "added_cations_1e14_per_cm2": {"Ba": 1.81, "Y": 1.81}, "method": "Learned potentials made this structure. NEP89 quenched the two films, and PET-MAD relaxed them, and then, with every mass set to 25 u, melted the middle of the stack at 5000 K, held it at 3200 K for 4.5 ps, cooled it to 1400 K in 9 ps and then to 100 K, and relaxed it. r²SCAN at 500 eV (PAW, Γ point, dipole correction) then relaxed it for up to 12 steps, towards 0.12 eV/Å. Atoms tagged 0 stayed where the potentials put them, and those tagged 2 moved as one body. The undoped stacks' and crystalline oxides' values were calculated beforehand in the DFT code, with the same PAW files. A threshold shift is the vacuum step of a blank, which is the same stack with a layer of HfO₂, less this stack's. The blank's layer has as many cations as this one. What HSE06 adds to the blank is taken from a blank with eight. No cell was tested for whether bonds still join the silica to the hafnia.", "check_against_measurements": "At this dose the method failed its check. With La, Al and Y, mean shifts from the blank were 0.165 V off, where predicting no shift gives 0.166, though the three came out in the measured order. From the stack with no layer, which wasn't the check's zero, they were 0.05 V off. The measured values were interpolated or scaled from other doses, and the other elements and quantities are unchecked at this one. No measured shift was compared for Ba. Measured with Y alone, in other stacks: −0.14 V for 0.1 nm of its oxide, and −0.22 V for 0.7 nm (Zheng et al., IEEE Transactions on Electron Devices, 2022).", "limits": "There is no silicon channel, gate metal or fixed charge, and the layer was put at the interface by hand. The potentials have no explicit long-range electrostatics. PET-MAD's energies favour large dipoles more than r²SCAN's do, so it probably exaggerates differences between layers. The slab's free faces can set its gap. The melt's height is fixed by an assumed volume for each oxide, which the added thickness mostly repeats.", "note": "This is one small glass. Its step scatters from glass to glass by 0.6 to 1.2 V, depending on the layer, so only the mean of many is a prediction. A state's shares are as the DFT code divides it among the atoms, and another division would give other shares.", "zero_of_the_shifts": "The blank only adds HfO₂ to HfO₂, which should shift nothing, yet its vacuum step lies 0.21 ± 0.05 V from that of the stack with no layer, for an unknown cause. So the zero of these shifts is unsure by about that much, and those from the blank were mostly more negative than the measured ones.", "threshold_shift_of_all_cells_V": {"mean": -0.535, "standard_error": 0.074, "cells": 128, "mean_from_the_stack_with_no_layer": -0.322}, "r2SCAN": {"vacuum_step_hafnia_less_silica_eV": -1.731, "slab_gap_eV": 2.966, "highest_filled_state_shares": {"Si": 0.04, "O": 0.94, "Hf": 0.0, "Ba": 0.01, "Y": 0.0}, "lowest_empty_state_shares": {"Si": 0.0, "O": 0.42, "Hf": 0.58, "Ba": 0.0, "Y": 0.0}, "threshold_shift_V": 0.329, "largest_force_left_eV_per_angstrom": 0.117, "dopants": {"Ba": {"effective_coordination_number": 6.28, "oxygen_bond_angstrom": 2.733, "share_of_its_oxygens_on_Si": 0.64, "share_of_its_oxygens_on_Hf": 0.36}, "Y": {"effective_coordination_number": 6.59, "oxygen_bond_angstrom": 2.316, "share_of_its_oxygens_on_Si": 0.46, "share_of_its_oxygens_on_Hf": 0.54}}, "Si_O_Si_bridges": 45, "oxygens_on_one_Si": 6, "O_O_bonds": 0}, "structure_from_the_learned_potentials": {"cell_angstrom": [10.5, 10.5, 28.0], "elements": "Si O O Si Si Si Si O O Si Si O Si O O O O O O Si O O Si O O O O Si O Si O Si O O O O O O Si O O O Si O Si O Si Si O Si O Si Si O O Si O O O O O O O Si O Si O O O O O O O O O Hf Hf Hf O O O Hf O Hf O Hf O Hf Hf Hf O O O Hf O O Hf Hf O O Hf Hf O O O Hf O O Hf O O Hf O O O O O Hf Hf O O Hf O O Hf O O Hf Hf O O O O O O O O O O O Hf O O O O Ba O Y Ba O O O Y", "tags": "000110000011010101110110011001011111011101001111100011011110010010101010121212222212222122112112112121211122111211212122112212222111211211211122111111111", "positions_angstrom": [[0.76, 0.581, 5.884], [4.452, 4.374, 8.05], [8.65, 3.185, 6.773], [3.722, 3.628, 11.932], [10.164, 5.214, 10.326], [4.683, 7.5, 6.583], [5.706, 1.906, 5.976], [0.191, 9.733, 6.591], [2.17, 0.05, 5.231], [8.631, 1.666, 6.184], [6.314, 6.519, 10.536], [4.875, 7.238, 10.317], [9.533, 9.768, 7.733], [7.33, 4.906, 13.124], [4.379, 6.017, 5.97], [0.692, 4.524, 11.458], [1.183, 1.844, 6.809], [1.215, 0.774, 10.92], [8.925, 5.667, 11.235], [7.934, 1.176, 12.445], [5.341, 3.475, 5.712], [6.431, 0.463, 12.522], [6.682, 3.927, 11.999], [3.704, 10.429, 7.486], [3.813, 7.754, 7.939], [3.862, 0.35, 11.928], [0.511, 6.575, 9.879], [9.352, 4.511, 7.377], [2.787, 3.875, 6.073], [1.489, 5.235, 12.725], [4.206, 8.718, 5.593], [8.153, 6.255, 12.591], [10.223, 10.034, 9.149], [9.0, 7.065, 13.611], [6.944, 7.153, 11.88], [8.615, 1.094, 13.852], [7.197, 1.58, 5.434], [4.67, 9.444, 14.042], [3.594, 3.399, 9.055], [6.291, 4.89, 10.715], [8.646, 0.603, 7.426], [3.621, 4.155, 10.443], [1.56, 3.396, 7.02], [2.054, 3.38, 8.566], [4.047, 8.34, 9.458], [3.173, 4.907, 12.766], [1.254, 7.653, 10.878], [2.321, 0.875, 12.135], [4.925, 9.786, 9.429], [7.62, 7.162, 7.732], [9.89, 1.242, 5.191], [4.726, 0.668, 8.516], [4.957, 0.327, 13.194], [2.628, 2.509, 12.398], [8.622, 8.436, 7.729], [10.383, 10.34, 10.72], [7.191, 6.851, 9.227], [4.045, 1.862, 9.4], [5.214, 3.323, 12.439], [9.582, 4.357, 8.973], [0.354, 4.46, 6.742], [0.245, 8.853, 11.346], [4.675, 0.869, 5.257], [4.265, 4.461, 6.426], [8.992, 0.374, 11.371], [3.661, 10.243, 5.861], [2.568, 8.343, 10.176], [8.454, 5.859, 7.148], [1.601, 6.846, 12.28], [5.608, 1.663, 7.593], [7.632, 2.648, 11.726], [6.298, 7.531, 6.845], [10.119, 8.652, 19.12], [6.569, 1.591, 22.807], [7.579, 1.607, 18.918], [5.131, 1.59, 21.281], [6.125, 1.538, 17.531], [10.387, 5.085, 21.277], [6.243, 10.339, 20.994], [9.014, 5.084, 22.745], [3.718, 6.845, 20.802], [10.381, 1.589, 21.278], [10.054, 1.564, 19.083], [5.129, 8.591, 21.287], [3.716, 10.343, 20.799], [7.716, 10.338, 22.379], [8.976, 3.33, 20.794], [3.556, 6.782, 18.64], [7.719, 6.838, 22.379], [7.72, 3.335, 22.377], [2.291, 5.136, 19.093], [4.901, 8.671, 19.164], [3.758, 8.595, 22.759], [0.901, 5.137, 17.557], [7.249, 10.376, 17.083], [8.969, 6.84, 20.795], [3.391, 10.392, 18.756], [8.816, 10.365, 18.586], [1.317, 8.59, 22.806], [4.666, 3.02, 17.118], [2.466, 6.84, 22.384], [8.662, 3.387, 18.556], [6.252, 3.338, 20.986], [2.432, 8.499, 18.845], [7.619, 8.412, 18.572], [3.405, 3.367, 18.701], [1.003, 3.337, 20.986], [6.575, 5.086, 22.807], [0.856, 1.632, 17.285], [2.277, 1.696, 18.838], [7.182, 3.216, 17.024], [2.468, 3.337, 22.38], [10.127, 3.405, 17.208], [1.612, 8.615, 15.427], [0.996, 6.839, 20.993], [5.174, 6.986, 17.112], [0.994, 10.341, 20.993], [8.881, 6.843, 18.717], [2.464, 10.341, 22.383], [9.01, 8.59, 22.75], [2.258, 6.661, 17.088], [5.98, 8.782, 17.516], [3.759, 1.59, 22.755], [3.725, 3.336, 20.798], [5.817, 4.793, 17.026], [6.244, 6.84, 20.996], [1.323, 5.087, 22.806], [10.38, 8.59, 21.279], [5.136, 5.087, 21.282], [4.42, 1.454, 14.313], [10.093, 10.362, 17.041], [7.634, 5.354, 18.19], [8.966, 10.34, 20.792], [4.864, 5.015, 18.915], [4.854, 1.53, 19.169], [6.57, 8.589, 22.809], [10.065, 5.079, 19.168], [4.753, 4.934, 15.4], [1.317, 1.593, 22.808], [2.188, 3.681, 17.05], [1.033, 8.512, 17.297], [10.174, 6.843, 17.182], [3.763, 5.088, 22.751], [9.01, 1.584, 22.752], [1.69, 0.101, 13.37], [3.656, 7.076, 14.372], [1.297, 4.878, 14.27], [3.133, 3.374, 14.952], [9.836, 9.39, 14.103], [4.676, 10.356, 17.135], [1.743, 1.754, 15.531], [2.037, 10.356, 17.287], [2.899, 10.43, 15.184]]}, "structure_after_r2SCAN": {"cell_angstrom": [10.5, 10.5, 28.0], "elements": "Si O O Si Si Si Si O O Si Si O Si O O O O O O Si O O Si O O O O Si O Si O Si O O O O O O Si O O O Si O Si O Si Si O Si O Si Si O O Si O O O O O O O Si O Si O O O O O O O O O Hf Hf Hf O O O Hf O Hf O Hf O Hf Hf Hf O O O Hf O O Hf Hf O O Hf Hf O O O Hf O O Hf O O Hf O O O O O Hf Hf O O Hf O O Hf O O Hf Hf O O O O O O O O O O O Hf O O O O Ba O Y Ba O O O Y", "tags": "000110000011010101110110011001011111011101001111100011011110010010101010121212222212222122112112112121211122111211212122112212222111211211211122111111111", "positions_angstrom": [[0.76, 0.581, 5.884], [4.452, 4.374, 8.05], [8.65, 3.185, 6.773], [3.717, 3.607, 11.896], [10.169, 5.208, 10.317], [4.683, 7.5, 6.583], [5.706, 1.906, 5.976], [0.191, 9.733, 6.591], [2.17, 0.05, 5.231], [8.631, 1.666, 6.184], [6.313, 6.497, 10.517], [4.877, 7.221, 10.303], [9.533, 9.768, 7.733], [7.353, 4.848, 13.081], [4.379, 6.017, 5.97], [0.679, 4.495, 11.451], [1.183, 1.844, 6.809], [1.285, 0.713, 10.832], [8.962, 5.717, 11.242], [7.954, 1.186, 12.444], [5.341, 3.475, 5.712], [6.471, 0.427, 12.519], [6.683, 3.893, 11.952], [3.704, 10.429, 7.486], [3.813, 7.754, 7.939], [3.914, 0.288, 11.911], [0.542, 6.543, 9.849], [9.352, 4.511, 7.377], [2.787, 3.875, 6.073], [1.456, 5.214, 12.72], [4.206, 8.718, 5.593], [8.139, 6.231, 12.594], [10.202, 10.024, 9.151], [8.897, 7.051, 13.678], [6.919, 7.11, 11.88], [8.604, 1.163, 13.865], [7.197, 1.58, 5.434], [4.708, 9.431, 14.065], [3.592, 3.405, 9.05], [6.31, 4.866, 10.674], [8.646, 0.603, 7.426], [3.619, 4.187, 10.428], [1.56, 3.396, 7.02], [2.054, 3.38, 8.566], [4.059, 8.336, 9.452], [3.128, 4.839, 12.772], [1.27, 7.625, 10.848], [2.371, 0.825, 12.059], [4.937, 9.78, 9.418], [7.62, 7.162, 7.732], [9.89, 1.242, 5.191], [4.726, 0.668, 8.516], [4.996, 0.296, 13.191], [2.652, 2.454, 12.313], [8.622, 8.436, 7.729], [10.42, 10.317, 10.709], [7.205, 6.855, 9.231], [4.045, 1.866, 9.402], [5.211, 3.312, 12.398], [9.582, 4.357, 8.973], [0.354, 4.46, 6.742], [0.256, 8.816, 11.319], [4.675, 0.869, 5.257], [4.265, 4.461, 6.426], [9.066, 0.36, 11.431], [3.661, 10.243, 5.861], [2.58, 8.337, 10.172], [8.454, 5.859, 7.148], [1.609, 6.813, 12.248], [5.608, 1.663, 7.593], [7.625, 2.613, 11.661], [6.298, 7.531, 6.845], [10.02, 8.701, 18.964], [6.465, 1.643, 22.648], [7.485, 1.652, 18.76], [5.027, 1.642, 21.122], [6.032, 1.594, 17.367], [10.282, 5.137, 21.118], [6.139, 10.391, 20.836], [8.91, 5.136, 22.586], [3.613, 6.897, 20.643], [10.277, 1.642, 21.119], [9.958, 1.612, 18.923], [5.024, 8.643, 21.128], [3.611, 10.395, 20.64], [7.612, 10.39, 22.22], [8.871, 3.382, 20.635], [3.462, 6.822, 18.487], [7.615, 6.89, 22.221], [7.615, 3.387, 22.218], [2.185, 5.187, 18.931], [4.83, 8.735, 19.0], [3.653, 8.647, 22.6], [0.813, 5.178, 17.355], [7.144, 10.43, 16.932], [8.865, 6.892, 20.636], [3.296, 10.447, 18.61], [8.708, 10.404, 18.412], [1.213, 8.642, 22.647], [4.574, 3.079, 16.96], [2.362, 6.892, 22.225], [8.585, 3.425, 18.393], [6.148, 3.39, 20.827], [2.352, 8.531, 18.713], [7.526, 8.439, 18.355], [3.304, 3.424, 18.548], [0.898, 3.39, 20.827], [6.47, 5.138, 22.648], [0.759, 1.663, 17.131], [2.184, 1.758, 18.678], [7.103, 3.26, 16.88], [2.364, 3.39, 22.222], [10.04, 3.438, 17.041], [1.539, 8.654, 15.32], [0.891, 6.892, 20.834], [5.064, 7.024, 16.974], [0.889, 10.393, 20.834], [8.789, 6.885, 18.554], [2.36, 10.393, 22.224], [8.905, 8.642, 22.591], [2.177, 6.707, 16.935], [5.871, 8.826, 17.327], [3.655, 1.642, 22.597], [3.62, 3.388, 20.639], [5.754, 4.845, 16.894], [6.14, 6.893, 20.837], [1.218, 5.139, 22.648], [10.276, 8.642, 21.12], [5.031, 5.139, 21.124], [4.444, 1.444, 14.276], [9.978, 10.414, 16.873], [7.547, 5.401, 18.039], [8.861, 10.392, 20.634], [4.771, 5.06, 18.781], [4.76, 1.585, 19.012], [6.465, 8.641, 22.65], [9.979, 5.126, 18.996], [4.748, 4.979, 15.249], [1.212, 1.645, 22.649], [2.116, 3.741, 16.893], [0.95, 8.533, 17.178], [10.076, 6.892, 17.018], [3.659, 5.141, 22.592], [8.905, 1.637, 22.593], [1.7, 0.066, 13.279], [3.596, 7.085, 14.309], [1.254, 4.926, 14.277], [3.152, 3.371, 14.89], [9.808, 9.411, 13.999], [4.561, 10.408, 16.987], [1.722, 1.768, 15.419], [1.913, 10.385, 17.185], [2.859, 10.436, 15.113]]}, "run_times": ["melt and quench of 2 cells with the learned potential PET-MAD, 64 runs (153 atoms): 1,870 to 5,090 s each on 4 vCPUs (AMD EPYC, Intel Xeon).", "r²SCAN relaxation, 128 runs (153 atoms): 103 to 1,250 s each on 16 vCPUs (AMD EPYC, Intel Xeon).", "HSE06 single point, 4 runs (153 atoms): 381 to 768 s each on 16 vCPUs (AMD EPYC, Intel Xeon)."]}